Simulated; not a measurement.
{"property": "adsorption energy", "adsorbate": "SiMe3(NHSiMe3)", "adsorbate_name": "hexamethyldisilazane", "adsorbate_formula": "C6H19NSi2", "surface": "bare MgO(100)", "series": ["Adsorption of trimethylsilyl compounds, Me3SiX, on bare MgO(100), changing the group X", "Adsorption of SiMe3(NHSiMe3) on bare oxides, changing the oxide"], "definition": "The energy of the slab with one adsorbate, less those of the relaxed clean slab and the free adsorbate, so that a negative one means binding. It has no zero-point, thermal or spin–orbit term.", "method": "Plane-wave PAW DFT, with a dipole correction and Gaussian smearing of 0.01 eV, extrapolated to none. r²SCAN+rVV10 relaxed the slabs at a cutoff of 570 eV with the Γ point. rev-vdW-DF2, RPBE-D3, HSE06-D3 and ωB97M-V are self-consistent single points on those structures, at 510 eV (570 for ωB97M-V). D3 is the dftd3 library's, with zero damping for RPBE and Becke–Johnson damping for HSE06. The free adsorbate is in a box, at Γ, relaxed from a conformer that the learned potential OrbMol chose. The DFT code's cutoffs are the middle of a smooth edge, and its single points have its search for lower electronic states. The slab's runs have no spin, and that with the adsorbate was tested for a magnetic state.", "slab": "The slab was cut from the bulk crystal, with 3 planes, of which the lowest is held. Its back is bare and relaxed. Its cell has 48 Mg and 48 O, and one adsorbate on one side, which is 0.71 per nm².", "search": "The learned potential PET-MAD with D3 and another learned potential proposed poses from 240 starts and 48 further moves. DFT took a few steps in 10 trials, and went on to relax 4. The search was for the whole molecule, and didn't look for its reactions, whose products may lie much lower. Starts were put in contact, so a barrier may lie between the gas and a structure here.", "known_errors": "Against 25 measured energies of small molecules on bare MgO, TiO₂ and ZnO, r²SCAN+rVV10 passed our check. It missed them by 0.12 eV on average (20% of their mean), always binding too strongly, and changes between like cases by 0.08 eV (23%). The other methods' errors in the energies were 9% in rev-vdW-DF2, 17% in RPBE-D3, 24% in HSE06-D3 and 19% in ωB97M-V. None of those adsorbates had Si, so this case counts as unchecked. In 76 adsorptions of molecules on silicon and, less often, its oxide and nitride, mostly weak ones, the mean differences from our values corrected to CCSD(T) were 8% (0.05 eV) for r²SCAN+rVV10, 10% for rev-vdW-DF2, 12% for ωB97M-V, 15% for RPBE-D3 and 17% for HSE06-D3. In 70 random cases, two searches that were at least as thorough as this one differed by over 0.05 eV in five (by up to 1.2 eV, or about 50%), and in a sixth only one of them found a minimum with the molecule whole. So a lower structure is missed in a few per cent or more. In 25 cases, 1.3 to 2 times the area moved the energy by 0.02 eV on average (1%), and 0.19 at most. In 27 cases on nine crystalline faces, a slab half as thick again moved it by 0.01 eV on average (1%) and 0.08 at most, but on rutile TiO₂(110) the thickness moved it by up to 0.3 eV (12%).", "adsorption_energy_eV": {"r²SCAN+rVV10": -0.73, "rev-vdW-DF2": -0.55, "RPBE-D3": -1.04, "HSE06-D3": -1.1, "ωB97M-V": -0.78}, "agreement": "The 5 functionals agree on the sign. They span 0.55 eV, or 75% of r²SCAN+rVV10's value.", "log10_of_the_desorption_rate_per_s": {"about": "Only an estimate, which takes the binding energy for the barrier. Its prefactor of 1e16 per second is assumed, and could be off by two or three powers of ten. Each 0.1 eV of error in the energy is about another, and r²SCAN+rVV10 mostly binds too strongly, so the true rate is probably higher, and may lie outside the range. A reaction may come first.", "150 °C": {"r²SCAN+rVV10": 7, "range_over_the_functionals": [3, 9]}, "300 °C": {"r²SCAN+rVV10": 10, "range_over_the_functionals": [6, 11]}}, "in_r²SCAN+rVV10": {"geometry": {"about": "A bond here is a distance within 0.4 Å of the sum of two covalent radii, or 0.3 Å with H.", "binding": "No atom of it is within bonding distance of the surface, and it has no ordinary hydrogen bond.", "pair_that_comes_nearest_to_a_bond_ang": {"adsorbate H to surface Mg": 2.55}, "height_of_its_lowest_C_over_the_outermost_Mg_and_O_ang": 3.08, "largest_move_in_the_slab_but_for_H_ang": {"Mg": 0.03}, "shortest_distance_to_its_periodic_images_ang": 5.88}, "parts_of_the_energy_eV": {"straining_the_slab": 0.01, "straining_the_adsorbate": 0.06, "between_its_periodic_images_without_the_slab": -0.01, "joining_the_two_in_those_shapes": -0.79}, "rVV10's_term_within_the_whole_eV": -0.46, "bader_charges_e": {"net_on_the_adsorbate's_atoms": -0.09}, "dipole_of_the_free_adsorbate_debye": 0.47, "shift_of_the_vacuum_level_on_adsorption_eV": -0.28, "other_relaxed_structures": [{"binding": "Its C is near enough to the surface's Mg for a long or partial bond.", "closest_bonds": ["adsorbate C (which had bonds to 3 H and 1 Si) to surface Mg (which had bonds to 5 O), 2.83 Å"], "energy_from_the_same_zero_eV": -0.72}], "structure": {"about": "In Å, from the slab's nearest atom, with z along the outward normal.", "cell_ang": [[11.866, 0.0, 0.0], [0.0, 11.866, 0.0], [0.0, 0.0, 28.0]], "adsorbate": ["Si 1.80 -1.10 4.14", "C 2.70 -2.39 3.12", "H 3.37 -2.99 3.74", "H 1.99 -3.08 2.63", "H 3.31 -1.93 2.34", "C 0.93 -1.95 5.56", "H 1.63 -2.48 6.21", "H 0.20 -2.67 5.20", "H 0.39 -1.22 6.18", "C 0.54 -0.22 3.08", "H 1.02 0.38 2.31", "H -0.06 0.47 3.69", "H -0.14 -0.93 2.60", "C 4.92 2.00 5.58", "Si 4.07 1.14 4.15", "C 5.35 0.25 3.12", "C 3.20 2.42 3.10", "N 2.93 0.02 4.83", "H 4.21 2.54 6.20", "H 5.66 2.72 5.22", "H 5.45 1.28 6.21", "H 5.94 -0.44 3.74", "H 4.88 -0.35 2.33", "H 6.04 0.96 2.64", "H 3.92 3.10 2.62", "H 2.52 3.03 3.71", "H 2.59 1.95 2.32", "H 2.92 0.03 5.84"], "nearest_atoms_of_the_slab": ["Mg 0.00 0.00 0.00", "Mg 2.97 2.97 0.00", "O 1.49 1.48 0.03", "Mg 2.97 -2.96 0.00", "Mg 5.94 0.01 0.00", "O 4.45 -1.48 0.03", "O -1.48 -1.48 0.03", "O 4.46 4.46 0.03", "O 1.48 -4.45 0.03", "O 1.49 -1.48 0.01", "O 4.45 1.49 0.01", "O 7.42 1.49 0.03", "Mg 2.97 0.00 -0.04", "Mg 0.00 -2.96 -0.02", "Mg 5.94 2.97 -0.02", "O -1.48 1.49 0.03", "O 1.48 4.45 0.03", "O 4.45 -4.45 0.03", "O 7.42 -1.48 0.03", "Mg 0.00 2.97 -0.01", "Mg 5.94 -2.96 -0.01"]}}, "orbital_levels_from_the_vacuum_eV": {"about": "A thin slab's edges differ from a thick crystal's, and may be those of either face. An empty level within 1.2 eV of the vacuum is left out.", "r²SCAN+rVV10": {"clean_slab_over_the_whole_zone": {"highest_filled": -5.45, "lowest_empty": -1.36}, "free_adsorbate": {"highest_filled": -5.75}, "with_the_adsorbate_on_the_mesh": {"highest_filled": -5.17, "shares_of_those_on_the_adsorbate": [0.0]}}, "HSE06": {"clean_slab_over_the_whole_zone": {"highest_filled": -6.1, "lowest_empty": -1.22}, "free_adsorbate": {"highest_filled": -6.41}, "with_the_adsorbate_on_the_mesh": {"highest_filled": -5.86, "shares_of_those_on_the_adsorbate": [0.0]}}}, "runs_below": "They are those on the slab with its adsorbate, and any that ran out of memory. The references' had like inputs, and are left out with their warnings. The first steps were stopped after six on purpose, which the DFT code can call a failure.", "run_times": ["run in the DFT code that needed more memory, 2 runs: 43 to 566 s each on 8 vCPUs (AMD EPYC).", "relaxations with a learned potential, and not DFT (124 atoms): 19 s on one shared H100.", "search for poses with the learned potential PET-MAD-S 1.6.0 and D3 (124 atoms): 1,724 s on 16 vCPUs (Intel Xeon).", "r²SCAN+rVV10 first steps from several poses in the DFT code, 3 runs (124 atoms): 313 to 517 s each on 8 vCPUs (AMD EPYC, Intel Xeon).", "r²SCAN+rVV10 relaxation, 2 runs (124 atoms): 72 to 86 s each on 8 vCPUs (AMD EPYC, Intel Xeon).", "r²SCAN+rVV10 single point, 2 runs (124 atoms): 165 to 246 s each on 8 vCPUs (AMD EPYC).", "rev-vdW-DF2 and RPBE single points (124 atoms): 50 s on 8 vCPUs (AMD EPYC).", "HSE06 single point (124 atoms): 490 s on 8 vCPUs (AMD EPYC).", "ωB97M-V single point (124 atoms): 455 s on 16 vCPUs (AMD EPYC)."]}